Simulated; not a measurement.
{"series": "Ions by the loss of I from GeFIₙ, in the gas", "what_changes": "the number of I ligands, n", "about": "These values are gathered from the members' own records, and the series may have further members that aren't given here. A pair of members is compared in the methods that have both. The methods disagree on it if two put it in opposite orders, each by more than any stated margin, and it's otherwise too close to tell if one is within that margin. Signs are counted likewise. A percentage is null where the mean size is within the margin. Agreement between methods doesn't show that they're right.", "quantities": [{"quantity": "the threshold at 0 K of dissociative attachment, with the electron on what is lost, in eV", "methods_and_checks": ["A threshold is the least energy that an electron has to bring for the parts at rest, with no barrier or resonance calculated, and a negative one means that the step gives out energy. Single points in PySCF, in a triple-zeta basis with diffuse functions (quadruple zeta for CCSD(T)), on ωB97X-D3(BJ) structures, with a shared spin–orbit shift and, unless the value is vertical, zero-point energy. A member may never have been made. Each ion has the lowest form that any start reached. Other isomers weren't searched for, and may lie lower. Thresholds of attachment aren't checked against measurements."], "members": [{"member": "e⁻ + GeFI → GeF + I⁻", "ωB97M-V": -0.16, "PBE0-D3(BJ)": -0.03, "r²SCAN-D4": -0.04, "B2GP-PLYP-D3(BJ)": -0.01, "CCSD(T)": -0.13}, {"member": "e⁻ + GeFI2 → GeFI + I⁻", "ωB97M-V": -2.21, "PBE0-D3(BJ)": -1.96, "r²SCAN-D4": -1.95, "B2GP-PLYP-D3(BJ)": -2.02, "CCSD(T)": -2.17}, {"member": "e⁻ + GeFI3 → GeFI2 + I⁻", "ωB97M-V": -0.62, "PBE0-D3(BJ)": -0.57, "r²SCAN-D4": -0.69, "B2GP-PLYP-D3(BJ)": -0.47, "CCSD(T)": -0.54}], "agreement": {"margin": 0.05, "all methods": {"on_each_member's_sign": {"agree": 2, "disagree": 0, "too_close_to_tell": 1}, "on_each_pair's_order": {"agree": 3, "disagree": 0}}, "PBE0-D3(BJ) against ωB97M-V": {"on_each_member's_sign": {"agree": 2, "disagree": 0, "too_close_to_tell": 1}, "on_each_pair's_order": {"agree": 3, "disagree": 0}, "mean_difference": 0.143, "mean_absolute_difference_as_percent_of_the_mean_size": 14.4, "mean_absolute_difference_in_changes_between_members_as_percent_of_their_mean_size": 9.8}, "r²SCAN-D4 against ωB97M-V": {"on_each_member's_sign": {"agree": 2, "disagree": 0, "too_close_to_tell": 1}, "on_each_pair's_order": {"agree": 3, "disagree": 0}, "mean_difference": 0.103, "mean_absolute_difference_as_percent_of_the_mean_size": 15.1, "mean_absolute_difference_in_changes_between_members_as_percent_of_their_mean_size": 16.1}, "B2GP-PLYP-D3(BJ) against ωB97M-V": {"on_each_member's_sign": {"agree": 2, "disagree": 0, "too_close_to_tell": 1}, "on_each_pair's_order": {"agree": 3, "disagree": 0}, "mean_difference": 0.163, "mean_absolute_difference_as_percent_of_the_mean_size": 16.4, "mean_absolute_difference_in_changes_between_members_as_percent_of_their_mean_size": 2.0}, "CCSD(T) against ωB97M-V": {"on_each_member's_sign": {"agree": 3, "disagree": 0}, "on_each_pair's_order": {"agree": 3, "disagree": 0}, "mean_difference": 0.05, "mean_absolute_difference_as_percent_of_the_mean_size": 5.0, "mean_absolute_difference_in_changes_between_members_as_percent_of_their_mean_size": 2.4}}}, {"quantity": "the threshold at 0 K of dissociative ionisation, in eV", "methods_and_checks": ["A threshold is the least energy that an electron has to bring for the parts at rest, with no barrier or resonance calculated, and a negative one means that the step gives out energy. Single points in PySCF, in a triple-zeta basis with diffuse functions (quadruple zeta for CCSD(T)), on ωB97X-D3(BJ) structures, with a shared spin–orbit shift and, unless the value is vertical, zero-point energy. A member may never have been made. Each ion has the lowest form that any start reached. Other isomers weren't searched for, and may lie lower. The check that follows covers only the members that are marked as within it. On 16 measured thresholds of dissociative ionisation (of halomethanes, three hydrides and three carbonyls), ωB97M-V is off by a mean of 0.25 eV (2.1%), which passes the limit of 3% that was set beforehand, as do its trends."], "members": [{"member": "e⁻ + GeFI → GeF⁺ + I + 2 e⁻", "ωB97M-V": 10.19, "PBE0-D3(BJ)": 10.5, "r²SCAN-D4": 10.6, "B2GP-PLYP-D3(BJ)": 10.37, "CCSD(T)": 10.3}, {"member": "e⁻ + GeFI2 → GeFI⁺ + I + 2 e⁻", "ωB97M-V": 9.99, "PBE0-D3(BJ)": 10.39, "r²SCAN-D4": 10.49, "B2GP-PLYP-D3(BJ)": 10.23, "CCSD(T)": 10.14}, {"member": "e⁻ + GeFI3 → GeFI2⁺ + I + 2 e⁻", "ωB97M-V": 10.41, "PBE0-D3(BJ)": 10.51, "r²SCAN-D4": 10.48, "B2GP-PLYP-D3(BJ)": 10.45, "CCSD(T)": 10.4}], "agreement": {"margin": 0.05, "all methods": {"on_each_member's_sign": {"agree": 3, "disagree": 0}, "on_each_pair's_order": {"agree": 1, "disagree": 1, "too_close_to_tell": 1}}, "PBE0-D3(BJ) against ωB97M-V": {"on_each_member's_sign": {"agree": 3, "disagree": 0}, "on_each_pair's_order": {"agree": 2, "disagree": 0, "too_close_to_tell": 1}, "mean_difference": 0.27, "mean_absolute_difference_as_percent_of_the_mean_size": 2.6, "mean_absolute_difference_in_changes_between_members_as_percent_of_their_mean_size": 71.4}, "r²SCAN-D4 against ωB97M-V": {"on_each_member's_sign": {"agree": 3, "disagree": 0}, "on_each_pair's_order": {"agree": 1, "disagree": 1, "too_close_to_tell": 1}, "mean_difference": 0.327, "mean_absolute_difference_as_percent_of_the_mean_size": 3.2, "mean_absolute_difference_in_changes_between_members_as_percent_of_their_mean_size": 102.4}, "B2GP-PLYP-D3(BJ) against ωB97M-V": {"on_each_member's_sign": {"agree": 3, "disagree": 0}, "on_each_pair's_order": {"agree": 3, "disagree": 0}, "mean_difference": 0.153, "mean_absolute_difference_as_percent_of_the_mean_size": 1.5, "mean_absolute_difference_in_changes_between_members_as_percent_of_their_mean_size": 47.6}, "CCSD(T) against ωB97M-V": {"on_each_member's_sign": {"agree": 3, "disagree": 0}, "on_each_pair's_order": {"agree": 3, "disagree": 0}, "mean_difference": 0.0833, "mean_absolute_difference_as_percent_of_the_mean_size": 0.9, "mean_absolute_difference_in_changes_between_members_as_percent_of_their_mean_size": 38.1}}}, {"quantity": "the threshold at 0 K of dissociative attachment, with the electron on what remains, in eV", "methods_and_checks": ["A threshold is the least energy that an electron has to bring for the parts at rest, with no barrier or resonance calculated, and a negative one means that the step gives out energy. Single points in PySCF, in a triple-zeta basis with diffuse functions (quadruple zeta for CCSD(T)), on ωB97X-D3(BJ) structures, with a shared spin–orbit shift and, unless the value is vertical, zero-point energy. A member may never have been made. Each ion has the lowest form that any start reached. Other isomers weren't searched for, and may lie lower. Thresholds of attachment aren't checked against measurements."], "members": [{"member": "e⁻ + GeFI → GeF⁻ + I", "ωB97M-V": 1.86, "PBE0-D3(BJ)": 1.89, "r²SCAN-D4": 1.84, "B2GP-PLYP-D3(BJ)": 1.98, "CCSD(T)": 1.84}, {"member": "e⁻ + GeFI2 → GeFI⁻ + I", "ωB97M-V": -0.69, "PBE0-D3(BJ)": -0.45, "r²SCAN-D4": -0.43, "B2GP-PLYP-D3(BJ)": -0.48, "CCSD(T)": -0.63}, {"member": "e⁻ + GeFI3 → GeFI2⁻ + I", "ωB97M-V": -1.52, "PBE0-D3(BJ)": -1.28, "r²SCAN-D4": -1.34, "B2GP-PLYP-D3(BJ)": -1.27, "CCSD(T)": -1.38}], "agreement": {"margin": 0.05, "all methods": {"on_each_member's_sign": {"agree": 3, "disagree": 0}, "on_each_pair's_order": {"agree": 3, "disagree": 0}}, "PBE0-D3(BJ) against ωB97M-V": {"on_each_member's_sign": {"agree": 3, "disagree": 0}, "on_each_pair's_order": {"agree": 3, "disagree": 0}, "mean_difference": 0.17, "mean_absolute_difference_as_percent_of_the_mean_size": 12.5, "mean_absolute_difference_in_changes_between_members_as_percent_of_their_mean_size": 6.2}, "r²SCAN-D4 against ωB97M-V": {"on_each_member's_sign": {"agree": 3, "disagree": 0}, "on_each_pair's_order": {"agree": 3, "disagree": 0}, "mean_difference": 0.14, "mean_absolute_difference_as_percent_of_the_mean_size": 11.3, "mean_absolute_difference_in_changes_between_members_as_percent_of_their_mean_size": 8.3}, "B2GP-PLYP-D3(BJ) against ωB97M-V": {"on_each_member's_sign": {"agree": 3, "disagree": 0}, "on_each_pair's_order": {"agree": 3, "disagree": 0}, "mean_difference": 0.193, "mean_absolute_difference_as_percent_of_the_mean_size": 14.3, "mean_absolute_difference_in_changes_between_members_as_percent_of_their_mean_size": 3.8}, "CCSD(T) against ωB97M-V": {"on_each_member's_sign": {"agree": 3, "disagree": 0}, "on_each_pair's_order": {"agree": 3, "disagree": 0}, "mean_difference": 0.06, "mean_absolute_difference_as_percent_of_the_mean_size": 5.4, "mean_absolute_difference_in_changes_between_members_as_percent_of_their_mean_size": 4.7}}}]}